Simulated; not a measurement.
{"subject": "A step of wet etching: the Si–O bond of Si(NHSiH₃)(OSiH₃)(OH)–OSiH₃, attacked in water by HF, with 3 further water molecules", "context": "The cluster is a free molecule that stands for one site of silicon oxynitride, with no lattice to hold it. The etchant is met in dilute HF. Clusters and etchants are crossed systematically, so this needn't be a workable etch, and one step's rate isn't a film's etch rate.", "cluster_smiles": "O[Si:1](N[SiH3])(O[SiH3])[O:2][SiH3]", "etchant_smiles": "[FH:3]", "numbered_atoms": "1 is the centre, 2 leaves it, and 3 or an atom like it attacks. Protons on N, O, S and halogens are free to move, so the names are of the starting forms.", "total_charge": 0, "method": {"search": "A learned potential (OrbMol-v2), with a correction for the solvent that we fitted to DFT, searched at random for the complexes, intermediates and saddles, with protons passing directly or by way of the other molecules. It kept only paths on which the named etchant breaks the named bond, though a water may bind the centre too, and which leave the cluster's other bonds whole. So an attack by another of the molecules, on another bond or on a capping group may be faster. Most of that search ran on a quicker network that we taught to copy the potential, which then refined the lowest. All structures are closed shells, so no path by way of radicals, or of the solid's own electrons and holes, was searched.", "structures_and_vibrations": "B3LYP-D4 in PySCF, in a C-PCM continuum of water with SMD's radii (but at least 2 Å for metals), then converged the lowest candidates, followed each saddle downhill to both its ends by relaxations in short steps, and gave the vibrations, by differences of its forces. Its basis is def2-SVP on H to F, and def2-TZVP on heavier atoms without the main groups' f functions, with diffuse functions on N, chalcogens and halogens. Every structure, vibration and energy here is from DFT or beyond. ", "energies": "Final energies are single points by PySCF, in the def2-TZVPD basis with density fitting, in SMD's continuum of water at 25 °C, with SMD18's radii for Br and I and at least 2 Å for each metal. Elements past Kr have def2's scalar-relativistic core potentials, and there is no other relativity, no spin–orbit coupling and no counterpoise correction. The second continuum is C-PCM, with 1.2 times the van der Waals radii (1.32 Å for H, and at least 2.4 Å for metals) and no surface tensions. The values in a vacuum are on the same structures. There most ions with two or more negative charges don't bind their last electrons, which only the basis holds in. CCSD(T) is a composite estimate of its basis limit in a vacuum, with ωB97M-V's solvation energy added: Hartree–Fock in quadruple zeta, MP2's correlation extrapolated from triple and quadruple zeta (both by PySCF), and Psi4's DLPNO-CCSD(T) less its local MP2 in triple zeta, with its normal cut-offs, but for a tight one on pairs and looser ones on triples. The bases are jun-cc-pV(n+d)Z for H, B to F and Al to Cl, cc-pwCVnZ for the d block, and aug-cc-pwCVnZ less its highest diffuse shell for the heavier p block, with core potentials from Cu on. The d block's outer cores and the heavier p block's d shells are correlated, and other cores are frozen. On 14 small reactions of ours, the local approximation was 0.014 eV (0.6% of their mean size) from canonical CCSD(T) on average, and at most 0.04 eV (3%), and bound every complex a little too weakly.", "charges_and_bond_orders": "Charges, Wiberg's bond orders (both in intrinsic atomic orbitals) and frontier levels are ωB97M-V's in SMD. Atoms are numbered by their lines in that point's own structure, and angles are in degrees.", "free_energies": "A free energy adds to each method's energy the zero-point and thermal terms of a rigid rotor and harmonic oscillator, with Grimme's free-rotor entropy for soft modes, at 1 mol/L. Each state is the lowest arrangement that was found for it, with no symmetry number or entropy of conformers, so values are for one bond. Changes of conformer and of hydrogen bonds, the moves of protons away from an intermediate's centre or within the reactants' and products' complexes, and a metal's uptake of water are all taken to be fast.", "barriers_and_rates": "The barrier is the largest rise in free energy along the path, from the separate reactants, their complex, or any intermediate that is reached before that rise's top. B3LYP-D4, with estimated thermal terms, judges which minima off the path are so reached. But where such a minimum seemed deep enough to raise the barrier, and its way in lay within about 30 kJ/mol of that top, ωB97M-V at 25 °C settles it for all methods. Every method's barrier is along the path that is lowest by ωB97M-V, which needn't be its own lowest. Rates are Eyring's, with no tunnelling or recrossing. The continuum is that of pure water at 25 °C at every temperature, which is a rough stand-in for a hot or concentrated bath, and its own entropy is counted in the energy. Bringing molecules together costs a gas's entropy here, so a barrier from the separate reactants probably grows too fast with temperature, by roughly 15 kJ/mol in 100 K, and these rates give no reliable activation energy."}, "known_errors": "These calculations missed their check against measurements, in every method. On 31 measured rates of molecules in water, ωB97M-V's barriers are 13 kJ/mol (17%) off on average, which is over a hundredfold in rate. It orders 49 of 53 clearly different pairs of molecules' rates rightly, but its differences are about as far off as the measured ones are large. Against 19 etch rates of Si, Ge and their compounds, each taken as one site's barrier, it's 27 kJ/mol (30%) off, and orders only 16 of 21 clear pairs rightly, so it doesn't predict selectivities. Its 22 activation energies are 30 kJ/mol (51%) too low on average. No molecule tested an oxidation, fluoride's attack on Si, or any bond of Si or Ge but Si–O, and nothing tested HfO₂, ZrO₂, a low-k film or any III–V compound but AlN. For Si–O bonds, ωB97M-V's barriers are 13 kJ/mol (19%) too high on average for four methylsiloxanes with H₃O⁺ and OH⁻, but 30 (30%) too low against six etch rates of silica. In our own tests, three new searches in place of the one, with an earlier and less thorough way of following them up, moved 102 barriers by 4 kJ/mol (6%) on average, 13 of them by over 10, and by at most 26. Converging and vibrating the structures again in a triple-zeta basis on every atom moved 21 smaller cases' barriers by 1.2 kJ/mol (1.4%) on average, and by at most 4. The forces leave out the grid's response. Adding it, on a finer grid, moved 34 structures' free energies by 0.3 kJ/mol on average (0.4% of a typical barrier), and by at most 3.", "separate_reactants": {"about": "The zero of every level is the cluster alone at 1 mol/L, and the etchant together with its waters at 1 mol/L, each in the continuum.", "cluster": {"centre": "Si2", "centre's_charge": 1.91, "centre's_neighbours": [{"atoms": "Si2–O7", "group": "O(Si), which leaves", "length_ang": 1.63, "bond_order": 0.72, "charge": -1.02, "hydrogen_bonds_accepted": 0}, {"atoms": "Si2–O1", "group": "OH", "length_ang": 1.638, "bond_order": 0.76, "charge": -0.9, "hydrogen_bonds_accepted": 0, "angle_from_the_leaving_atom": 103}, {"atoms": "Si2–N3", "group": "NH(Si)", "length_ang": 1.701, "bond_order": 0.78, "charge": -1.21, "hydrogen_bonds_accepted": 0, "angle_from_the_leaving_atom": 114}, {"atoms": "Si2–O5", "group": "O(Si)", "length_ang": 1.63, "bond_order": 0.71, "charge": -1.02, "hydrogen_bonds_accepted": 0, "angle_from_the_leaving_atom": 109}], "highest_filled_eV": -9.947, "lowest_empty_eV": 0.745}, "etchant_with_its_waters": {"molecules": "HF + 3 H₂O", "highest_filled_eV": -11.694}}, "mechanism": "associative: the centre takes a new group, and the bond breaks afterwards", "lowest_path_found": [{"point": "the reactants' complex", "molecules": "Si₄H₁₁NO₃ + HF + 3 H₂O", "free_energy_at_25_C_kJ_per_mol": {"ωB97M-V": 20.2, "PBE0-D3(BJ)": 16.2, "r²SCAN-D4": 14.4, "LC-ωPBE-D3(BJ)": 20.1, "ωB97M-V in C-PCM": 22.0}, "energy_without_thermal_terms_by_ωB97M-V_kJ_per_mol": -33.0, "centre": "Si2", "centre's_charge": 1.89, "centre's_neighbours": [{"atoms": "Si2–O7", "group": "O(Si), which leaves", "length_ang": 1.632, "bond_order": 0.71, "charge": -1.01, "hydrogen_bonds_accepted": 0}, {"atoms": "Si2–O1", "group": "OH", "length_ang": 1.637, "bond_order": 0.75, "charge": -0.9, "hydrogen_bonds_accepted": 1, "angle_from_the_leaving_atom": 105}, {"atoms": "Si2–N3", "group": "NH(Si)", "length_ang": 1.701, "bond_order": 0.78, "charge": -1.21, "hydrogen_bonds_accepted": 0, "angle_from_the_leaving_atom": 114}, {"atoms": "Si2–O5", "group": "O(Si)", "length_ang": 1.629, "bond_order": 0.72, "charge": -1.01, "hydrogen_bonds_accepted": 0, "angle_from_the_leaving_atom": 107}]}, {"point": "saddle 1", "what": "Between the two ends of its descents, Si2–F9 forms.", "unstable_mode_per_cm": "157i", "that_mode_mostly_changes": ["Si2–F9"], "free_energy_at_25_C_kJ_per_mol": {"ωB97M-V": 55.3, "PBE0-D3(BJ)": 57.3, "r²SCAN-D4": 50.3, "LC-ωPBE-D3(BJ)": 56.9, "ωB97M-V in C-PCM": 65.3}, "energy_without_thermal_terms_by_ωB97M-V_kJ_per_mol": -10.9, "centre": "Si2", "centre's_charge": 1.86, "centre's_neighbours": [{"atoms": "Si2–O7", "group": "O(Si), which leaves", "length_ang": 1.647, "bond_order": 0.69, "charge": -1.01, "hydrogen_bonds_accepted": 0}, {"atoms": "Si2–O1", "group": "OH", "length_ang": 1.651, "bond_order": 0.75, "charge": -0.9, "hydrogen_bonds_accepted": 0, "angle_from_the_leaving_atom": 115}, {"atoms": "Si2–N3", "group": "NH(Si)", "length_ang": 1.726, "bond_order": 0.75, "charge": -1.18, "hydrogen_bonds_accepted": 1, "angle_from_the_leaving_atom": 116}, {"atoms": "Si2–O5", "group": "O(Si)", "length_ang": 1.677, "bond_order": 0.62, "charge": -1.02, "hydrogen_bonds_accepted": 0, "angle_from_the_leaving_atom": 101}, {"atoms": "Si2–F9", "group": "F", "length_ang": 2.236, "bond_order": 0.2, "charge": -0.64, "hydrogen_bonds_accepted": 1, "angle_from_the_leaving_atom": 82}]}, {"point": "intermediate 1", "what": "an adduct", "molecules": "Si₄H₁₁NO₃F⁻ + H₃O⁺ + 2 H₂O", "free_energy_at_25_C_kJ_per_mol": {"ωB97M-V": 48.8, "PBE0-D3(BJ)": 49.3, "r²SCAN-D4": 40.1, "LC-ωPBE-D3(BJ)": 50.3, "ωB97M-V in C-PCM": 55.9}, "energy_without_thermal_terms_by_ωB97M-V_kJ_per_mol": -33.2, "centre": "Si2", "centre's_charge": 1.86, "centre's_neighbours": [{"atoms": "Si2–O7", "group": "O(Si), which leaves", "length_ang": 1.797, "bond_order": 0.48, "charge": -0.98, "hydrogen_bonds_accepted": 1}, {"atoms": "Si2–O1", "group": "OH", "length_ang": 1.69, "bond_order": 0.68, "charge": -0.87, "hydrogen_bonds_accepted": 1, "angle_from_the_leaving_atom": 89}, {"atoms": "Si2–N3", "group": "NH(Si)", "length_ang": 1.752, "bond_order": 0.71, "charge": -1.17, "hydrogen_bonds_accepted": 1, "angle_from_the_leaving_atom": 90}, {"atoms": "Si2–O5", "group": "O(Si)", "length_ang": 1.671, "bond_order": 0.65, "charge": -1.01, "hydrogen_bonds_accepted": 0, "angle_from_the_leaving_atom": 90}, {"atoms": "Si2–F9", "group": "F", "length_ang": 1.74, "bond_order": 0.48, "charge": -0.65, "hydrogen_bonds_accepted": 0, "angle_from_the_leaving_atom": 179}]}, {"point": "saddle 2", "what": "Between the two ends of its descents, H24 moves from O12 to O5.", "unstable_mode_per_cm": "438i", "that_mode_mostly_changes": ["O12–H24", "O5–H24"], "free_energy_at_25_C_kJ_per_mol": {"ωB97M-V": 40.9, "PBE0-D3(BJ)": 41.9, "r²SCAN-D4": 32.6, "LC-ωPBE-D3(BJ)": 42.9, "ωB97M-V in C-PCM": 44.2}, "energy_without_thermal_terms_by_ωB97M-V_kJ_per_mol": -28.5, "note": "By ωB97M-V, with the thermal terms, it lies under a neighbouring minimum, and so is no barrier from that side.", "centre": "Si2", "centre's_charge": 1.86, "centre's_neighbours": [{"atoms": "Si2–O7", "group": "O(Si), which leaves", "length_ang": 1.662, "bond_order": 0.66, "charge": -1.01, "hydrogen_bonds_accepted": 0}, {"atoms": "Si2–O1", "group": "OH", "length_ang": 1.678, "bond_order": 0.7, "charge": -0.87, "hydrogen_bonds_accepted": 1, "angle_from_the_leaving_atom": 118}, {"atoms": "Si2–N3", "group": "NH(Si)", "length_ang": 1.739, "bond_order": 0.73, "charge": -1.17, "hydrogen_bonds_accepted": 1, "angle_from_the_leaving_atom": 120}, {"atoms": "Si2–O5", "group": "OH(Si)", "length_ang": 1.855, "bond_order": 0.43, "charge": -0.89, "hydrogen_bonds_accepted": 0, "angle_from_the_leaving_atom": 87}, {"atoms": "Si2–F9", "group": "F", "length_ang": 1.724, "bond_order": 0.48, "charge": -0.62, "hydrogen_bonds_accepted": 0, "angle_from_the_leaving_atom": 93}], "other_changing_bonds": [{"atoms": "O5–H24", "length_ang": 1.166, "bond_order": 0.46}, {"atoms": "O12–H24", "length_ang": 1.258, "bond_order": 0.38}]}, {"point": "intermediate 2", "what": "an adduct", "molecules": "Si₄H₁₂NO₃F + 3 H₂O", "free_energy_at_25_C_kJ_per_mol": {"ωB97M-V": 41.4, "PBE0-D3(BJ)": 45.8, "r²SCAN-D4": 39.2, "LC-ωPBE-D3(BJ)": 44.1, "ωB97M-V in C-PCM": 43.9}, "energy_without_thermal_terms_by_ωB97M-V_kJ_per_mol": -31.6, "note": "It's the same molecule as intermediate 3, but for its conformer and any protons away from the centre, with a like group named as the one that leaves. So no saddle need be crossed between them.", "centre": "Si2", "centre's_charge": 1.88, "centre's_neighbours": [{"atoms": "Si2–O7", "group": "O(Si), which leaves", "length_ang": 1.655, "bond_order": 0.67, "charge": -1.01, "hydrogen_bonds_accepted": 0}, {"atoms": "Si2–O1", "group": "OH", "length_ang": 1.671, "bond_order": 0.7, "charge": -0.87, "hydrogen_bonds_accepted": 1, "angle_from_the_leaving_atom": 117}, {"atoms": "Si2–N3", "group": "NH(Si)", "length_ang": 1.734, "bond_order": 0.74, "charge": -1.18, "hydrogen_bonds_accepted": 1, "angle_from_the_leaving_atom": 120}, {"atoms": "Si2–O5", "group": "OH(Si)", "length_ang": 1.932, "bond_order": 0.36, "charge": -0.85, "hydrogen_bonds_accepted": 0, "angle_from_the_leaving_atom": 84}, {"atoms": "Si2–F9", "group": "F", "length_ang": 1.697, "bond_order": 0.52, "charge": -0.63, "hydrogen_bonds_accepted": 0, "angle_from_the_leaving_atom": 95}]}, {"point": "intermediate 3", "what": "an adduct", "molecules": "Si₄H₁₂NO₃F + 3 H₂O", "free_energy_at_25_C_kJ_per_mol": {"ωB97M-V": 41.7, "PBE0-D3(BJ)": 45.6, "r²SCAN-D4": 38.0, "LC-ωPBE-D3(BJ)": 45.5, "ωB97M-V in C-PCM": 44.0}, "energy_without_thermal_terms_by_ωB97M-V_kJ_per_mol": -31.1, "note": "It's the same molecule as intermediate 2, but for its conformer and any protons away from the centre, with a like group named as the one that leaves. So no saddle need be crossed between them.", "centre": "Si2", "centre's_charge": 1.87, "centre's_neighbours": [{"atoms": "Si2–O7", "group": "OH(Si), which leaves", "length_ang": 1.896, "bond_order": 0.39, "charge": -0.85, "hydrogen_bonds_accepted": 0}, {"atoms": "Si2–O1", "group": "OH", "length_ang": 1.672, "bond_order": 0.7, "charge": -0.87, "hydrogen_bonds_accepted": 1, "angle_from_the_leaving_atom": 87}, {"atoms": "Si2–N3", "group": "NH(Si)", "length_ang": 1.734, "bond_order": 0.74, "charge": -1.17, "hydrogen_bonds_accepted": 1, "angle_from_the_leaving_atom": 90}, {"atoms": "Si2–O5", "group": "O(Si)", "length_ang": 1.658, "bond_order": 0.67, "charge": -1.01, "hydrogen_bonds_accepted": 0, "angle_from_the_leaving_atom": 85}, {"atoms": "Si2–F9", "group": "F", "length_ang": 1.711, "bond_order": 0.49, "charge": -0.62, "hydrogen_bonds_accepted": 0, "angle_from_the_leaving_atom": 178}]}, {"point": "saddle 3", "what": "Between the two ends of its descents, Si2–O7 breaks.", "unstable_mode_per_cm": "79i", "that_mode_mostly_changes": ["Si2–O7"], "free_energy_at_25_C_kJ_per_mol": {"ωB97M-V": 40.0, "PBE0-D3(BJ)": 48.0, "r²SCAN-D4": 40.7, "LC-ωPBE-D3(BJ)": 48.3, "ωB97M-V in C-PCM": 42.6}, "energy_without_thermal_terms_by_ωB97M-V_kJ_per_mol": -30.1, "note": "By ωB97M-V, with the thermal terms, it lies under a neighbouring minimum, and so is no barrier from that side.", "centre": "Si2", "centre's_charge": 1.89, "centre's_neighbours": [{"atoms": "Si2–O7", "group": "OH(Si), which leaves", "length_ang": 2.253, "bond_order": 0.21, "charge": -0.86, "hydrogen_bonds_accepted": 0}, {"atoms": "Si2–O1", "group": "OH", "length_ang": 1.628, "bond_order": 0.8, "charge": -0.92, "hydrogen_bonds_accepted": 0, "angle_from_the_leaving_atom": 86}, {"atoms": "Si2–N3", "group": "NH(Si)", "length_ang": 1.723, "bond_order": 0.75, "charge": -1.18, "hydrogen_bonds_accepted": 1, "angle_from_the_leaving_atom": 83}, {"atoms": "Si2–O5", "group": "O(Si)", "length_ang": 1.641, "bond_order": 0.69, "charge": -1.01, "hydrogen_bonds_accepted": 0, "angle_from_the_leaving_atom": 80}, {"atoms": "Si2–F9", "group": "F", "length_ang": 1.663, "bond_order": 0.54, "charge": -0.61, "hydrogen_bonds_accepted": 0, "angle_from_the_leaving_atom": 178}]}, {"point": "the products' complex", "molecules": "Si₃H₈NO₂F + SiH₄O + 3 H₂O", "free_energy_at_25_C_kJ_per_mol": {"ωB97M-V": 17.2, "PBE0-D3(BJ)": 16.3, "r²SCAN-D4": 15.2, "LC-ωPBE-D3(BJ)": 21.8, "ωB97M-V in C-PCM": 17.3}, "energy_without_thermal_terms_by_ωB97M-V_kJ_per_mol": -42.8, "centre": "Si2", "centre's_charge": 1.95, "centre's_neighbours": [{"atoms": "Si2–O7", "group": "OH(Si), which leaves", "length_ang": 3.514, "bond_order": 0, "charge": -0.9, "hydrogen_bonds_accepted": 1}, {"atoms": "Si2–O1", "group": "OH", "length_ang": 1.633, "bond_order": 0.76, "charge": -0.9, "hydrogen_bonds_accepted": 1}, {"atoms": "Si2–N3", "group": "NH(Si)", "length_ang": 1.689, "bond_order": 0.81, "charge": -1.21, "hydrogen_bonds_accepted": 0}, {"atoms": "Si2–O5", "group": "O(Si)", "length_ang": 1.615, "bond_order": 0.74, "charge": -1.01, "hydrogen_bonds_accepted": 0}, {"atoms": "Si2–F9", "group": "F", "length_ang": 1.614, "bond_order": 0.62, "charge": -0.58, "hydrogen_bonds_accepted": 0}]}], "barrier": {"at_25_C_kJ_per_mol": {"ωB97M-V": 55.3, "PBE0-D3(BJ)": 57.3, "r²SCAN-D4": 50.3, "LC-ωPBE-D3(BJ)": 56.9, "ωB97M-V in C-PCM": 65.3}, "range_over_the_methods_kJ_per_mol": 15.0, "that_range_as_percent_of_ωB97M-V's_barrier": 27, "by_ωB97M-V_it_runs": "from the separate reactants to saddle 1", "its_parts_by_ωB97M-V_kJ_per_mol": {"energy_in_a_vacuum": -1.7, "the_continuum": -9.2, "zero_point_energy": 9.4, "thermal_enthalpy": -2.5, "minus_T_times_entropy": 59.3}, "the_same_rise_by_the_structures'_B3LYP-D4_kJ_per_mol": 62.0}, "rates": [{"celsius": 25, "barrier_by_ωB97M-V_kJ_per_mol": 55.3, "log10_of_the_rate_per_second_with_1_mol_per_L_of_etchant": {"ωB97M-V": 3.1, "PBE0-D3(BJ)": 2.7, "r²SCAN-D4": 4.0, "LC-ωPBE-D3(BJ)": 2.8, "ωB97M-V in C-PCM": 1.4}, "log10_of_the_dilute_rate_constant_from_the_separate_reactants_by_ωB97M-V_L_per_mol_s": 3.1}, {"celsius": 80, "barrier_by_ωB97M-V_kJ_per_mol": 66.2, "log10_of_the_rate_per_second_with_1_mol_per_L_of_etchant": {"ωB97M-V": 3.1, "PBE0-D3(BJ)": 2.8, "r²SCAN-D4": 3.8, "LC-ωPBE-D3(BJ)": 2.8, "ωB97M-V in C-PCM": 1.6}}], "another_path": {"mechanism": "associative: the centre takes a new group, and the bond breaks afterwards", "points": ["the reactants' complex", {"point": "saddle 4", "what": "Between the two ends of its descents, Si2–F9 forms.", "unstable_mode_per_cm": "132i", "that_mode_mostly_changes": ["Si2–F9"], "free_energy_at_25_C_kJ_per_mol": {"ωB97M-V": 56.0, "PBE0-D3(BJ)": 61.0, "r²SCAN-D4": 53.0, "LC-ωPBE-D3(BJ)": 58.9, "ωB97M-V in C-PCM": 62.4}, "energy_without_thermal_terms_by_ωB97M-V_kJ_per_mol": -14.8, "centre": "Si2", "centre's_charge": 1.9, "centre's_neighbours": [{"atoms": "Si2–O7", "group": "O(Si), which leaves", "length_ang": 1.617, "bond_order": 0.76, "charge": -1.0, "hydrogen_bonds_accepted": 0}, {"atoms": "Si2–O1", "group": "OH", "length_ang": 1.63, "bond_order": 0.79, "charge": -0.89, "hydrogen_bonds_accepted": 0, "angle_from_the_leaving_atom": 121}, {"atoms": "Si2–N3", "group": "NH₂(Si)", "length_ang": 1.813, "bond_order": 0.58, "charge": -0.97, "hydrogen_bonds_accepted": 0, "angle_from_the_leaving_atom": 113}, {"atoms": "Si2–O5", "group": "O(Si)", "length_ang": 1.644, "bond_order": 0.68, "charge": -1.02, "hydrogen_bonds_accepted": 0, "angle_from_the_leaving_atom": 104}, {"atoms": "Si2–F9", "group": "F", "length_ang": 2.353, "bond_order": 0.16, "charge": -0.67, "hydrogen_bonds_accepted": 2, "angle_from_the_leaving_atom": 80}]}, {"point": "intermediate 4", "what": "an adduct", "molecules": "Si₄H₁₂NO₃F + 3 H₂O", "free_energy_at_25_C_kJ_per_mol": {"ωB97M-V": -4.1, "PBE0-D3(BJ)": 3.6, "r²SCAN-D4": -3.5, "LC-ωPBE-D3(BJ)": 0.0, "ωB97M-V in C-PCM": 1.8}, "energy_without_thermal_terms_by_ωB97M-V_kJ_per_mol": -77.0, "centre": "Si2", "centre's_charge": 1.88, "centre's_neighbours": [{"atoms": "Si2–O7", "group": "O(Si), which leaves", "length_ang": 1.658, "bond_order": 0.68, "charge": -1.02, "hydrogen_bonds_accepted": 0}, {"atoms": "Si2–O1", "group": "OH", "length_ang": 1.642, "bond_order": 0.78, "charge": -0.92, "hydrogen_bonds_accepted": 0, "angle_from_the_leaving_atom": 121}, {"atoms": "Si2–N3", "group": "NH₂(Si)", "length_ang": 2.003, "bond_order": 0.41, "charge": -0.94, "hydrogen_bonds_accepted": 0, "angle_from_the_leaving_atom": 86}, {"atoms": "Si2–O5", "group": "O(Si)", "length_ang": 1.681, "bond_order": 0.63, "charge": -1.0, "hydrogen_bonds_accepted": 1, "angle_from_the_leaving_atom": 119}, {"atoms": "Si2–F9", "group": "F", "length_ang": 1.709, "bond_order": 0.5, "charge": -0.62, "hydrogen_bonds_accepted": 0, "angle_from_the_leaving_atom": 92}]}, {"point": "saddle 5", "what": "Between the two ends of its descents, H28 moves from N3 to O11.", "unstable_mode_per_cm": "689i", "that_mode_mostly_changes": ["N3–H28", "O11–H28"], "free_energy_at_25_C_kJ_per_mol": {"ωB97M-V": 43.8, "PBE0-D3(BJ)": 43.3, "r²SCAN-D4": 33.5, "LC-ωPBE-D3(BJ)": 42.9, "ωB97M-V in C-PCM": 53.2}, "energy_without_thermal_terms_by_ωB97M-V_kJ_per_mol": -22.8, "note": "By ωB97M-V, with the thermal terms, it lies under a neighbouring minimum, and so is no barrier from that side.", "centre": "Si2", "centre's_charge": 1.86, "centre's_neighbours": [{"atoms": "Si2–O7", "group": "O(Si), which leaves", "length_ang": 1.762, "bond_order": 0.52, "charge": -1.01, "hydrogen_bonds_accepted": 1}, {"atoms": "Si2–O1", "group": "OH", "length_ang": 1.674, "bond_order": 0.72, "charge": -0.9, "hydrogen_bonds_accepted": 0, "angle_from_the_leaving_atom": 90}, {"atoms": "Si2–N3", "group": "NH(Si)", "length_ang": 1.801, "bond_order": 0.61, "charge": -1.09, "hydrogen_bonds_accepted": 1, "angle_from_the_leaving_atom": 89}, {"atoms": "Si2–O5", "group": "O(Si)", "length_ang": 1.668, "bond_order": 0.67, "charge": -1.01, "hydrogen_bonds_accepted": 0, "angle_from_the_leaving_atom": 91}, {"atoms": "Si2–F9", "group": "F", "length_ang": 1.745, "bond_order": 0.47, "charge": -0.65, "hydrogen_bonds_accepted": 0, "angle_from_the_leaving_atom": 177}], "other_changing_bonds": [{"atoms": "N3–H28", "length_ang": 1.384, "bond_order": 0.35}, {"atoms": "O11–H28", "length_ang": 1.155, "bond_order": 0.49}], "other_imaginary_modes_counted_as_real_per_cm": ["139i"]}, "intermediate 1", "saddle 2", "intermediate 2", "intermediate 3", "saddle 3", "the products' complex"], "barrier_at_25_C_kJ_per_mol": {"ωB97M-V": 56.0, "PBE0-D3(BJ)": 61.0, "r²SCAN-D4": 53.0, "LC-ωPBE-D3(BJ)": 58.9, "ωB97M-V in C-PCM": 62.4}}, "other_minima": [{"point": "intermediate 5", "what": "an adduct", "molecules": "Si₄H₁₂NO₃F + 3 H₂O", "free_energy_at_25_C_kJ_per_mol": {"ωB97M-V": 21.1, "PBE0-D3(BJ)": 28.3, "r²SCAN-D4": 20.3, "LC-ωPBE-D3(BJ)": 25.8, "ωB97M-V in C-PCM": 26.3}, "energy_without_thermal_terms_by_ωB97M-V_kJ_per_mol": -47.7, "centre": "Si2", "centre's_charge": 1.86, "centre's_neighbours": [{"atoms": "Si2–O7", "group": "O(Si), which leaves", "length_ang": 1.659, "bond_order": 0.69, "charge": -1.02, "hydrogen_bonds_accepted": 0}, {"atoms": "Si2–O1", "group": "OH₂", "length_ang": 1.896, "bond_order": 0.4, "charge": -0.71, "hydrogen_bonds_accepted": 0, "angle_from_the_leaving_atom": 89}, {"atoms": "Si2–N3", "group": "NH(Si)", "length_ang": 1.734, "bond_order": 0.75, "charge": -1.17, "hydrogen_bonds_accepted": 1, "angle_from_the_leaving_atom": 120}, {"atoms": "Si2–O5", "group": "O(Si)", "length_ang": 1.655, "bond_order": 0.69, "charge": -1.01, "hydrogen_bonds_accepted": 0, "angle_from_the_leaving_atom": 116}, {"atoms": "Si2–F9", "group": "F", "length_ang": 1.727, "bond_order": 0.47, "charge": -0.61, "hydrogen_bonds_accepted": 0, "angle_from_the_leaving_atom": 93}], "imaginary_modes_counted_as_real_per_cm": ["107i"]}], "ways_into_side_wells": [{"from": "intermediate 1", "to": "intermediate 5", "point": "saddle 6", "what": "Between the two ends of its descents, H26 moves from O10 to O1.", "unstable_mode_per_cm": "283i", "that_mode_mostly_changes": ["O10–H26", "O1–H26"], "free_energy_at_25_C_kJ_per_mol": {"ωB97M-V": 40.4, "PBE0-D3(BJ)": 42.2, "r²SCAN-D4": 31.6, "LC-ωPBE-D3(BJ)": 41.8, "ωB97M-V in C-PCM": 45.2}, "energy_without_thermal_terms_by_ωB97M-V_kJ_per_mol": -24.4, "note": "By ωB97M-V, with the thermal terms, it lies under a neighbouring minimum, and so is no barrier from that side.", "centre": "Si2", "centre's_charge": 1.87, "centre's_neighbours": [{"atoms": "Si2–O7", "group": "O(Si), which leaves", "length_ang": 1.669, "bond_order": 0.67, "charge": -1.01, "hydrogen_bonds_accepted": 0}, {"atoms": "Si2–O1", "group": "OH₂", "length_ang": 1.751, "bond_order": 0.55, "charge": -0.74, "hydrogen_bonds_accepted": 0, "angle_from_the_leaving_atom": 115}, {"atoms": "Si2–N3", "group": "NH(Si)", "length_ang": 1.721, "bond_order": 0.78, "charge": -1.18, "hydrogen_bonds_accepted": 0, "angle_from_the_leaving_atom": 123}, {"atoms": "Si2–O5", "group": "O(Si)", "length_ang": 1.736, "bond_order": 0.55, "charge": -1.01, "hydrogen_bonds_accepted": 1, "angle_from_the_leaving_atom": 93}, {"atoms": "Si2–F9", "group": "F", "length_ang": 1.746, "bond_order": 0.46, "charge": -0.63, "hydrogen_bonds_accepted": 0, "angle_from_the_leaving_atom": 91}], "other_changing_bonds": [{"atoms": "O1–H26", "length_ang": 1.156, "bond_order": 0.46}, {"atoms": "O10–H26", "length_ang": 1.258, "bond_order": 0.37}]}], "net_reaction": {"about": "That bond's reaction with the neutral reagent, between separate molecules in the continuum with no explicit water, each at 1 mol/L but for water, which is pure. Against eight measured equilibria, ωB97M-V's net reactions are 28 kJ/mol (109%) too favourable for the four in which HF replaces a borate's OH, and 6 (47%) off on average for the rest. Against the NBS tables (Wagman et al., J. Phys. Chem. Ref. Data 11, Suppl. 2, 1982), ωB97M-V in SMD hydrates a lone HF 14 kJ/mol (43%) too weakly, and a water 4 kJ/mol (16%) too strongly, which by itself makes the side with HF too high.", "smiles": "F + O[Si](N[SiH3])(O[SiH3])O[SiH3] >> O[SiH3] + O[Si](F)(N[SiH3])O[SiH3]", "free_energy_at_25_C_kJ_per_mol": {"ωB97M-V": -29.4, "PBE0-D3(BJ)": -26.6, "r²SCAN-D4": -32.4, "LC-ωPBE-D3(BJ)": -24.4, "CCSD(T)": -28.7, "ωB97M-V in C-PCM": -26.9}, "energy_without_thermal_terms_by_ωB97M-V_kJ_per_mol": -21.2}, "other_saddles_or_held_points": {"about": "These are the structures' own B3LYP-D4 energies, with no thermal terms, above the reactants' complex. None is on the paths above.", "list": [{"between": ["intermediate 3", "intermediate 1"], "is_a_saddle": true, "energy_kJ_per_mol": 25.2, "changing_bonds_ang": ["O–H 1.22", "O–H 1.20"]}, {"between": ["the reactants' complex", "intermediate 5"], "is_a_saddle": true, "energy_kJ_per_mol": 45.9, "changing_bonds_ang": ["Si–F 2.12", "F–H 1.27", "O–H 1.51", "O–H 1.10", "O–H 1.04"]}]}, "starts_in_the_search": 9754, "doubts": ["Some of these results are doubtful; see the notes after them."], "series": ["Si(OH)–OSiH₃, with OSiH₃ or NHSiH₃ on the centre, in which what changes is the number of NHSiH₃ groups on the centre", "Si(NHSiH₃)(OSiH₃)(OH)–OSiH₃ with each etchant"], "structures_ang": {"the separate cluster": ["O -2.642 -0.299 -0.688", "Si -1.043 -0.126 -0.378", "N -0.275 1.007 -1.388", "Si 0.816 2.270 -0.908", "O -0.769 0.400 1.140", "Si -0.181 0.034 2.635", "O -0.471 -1.644 -0.534", "Si 0.899 -2.505 -0.849", "H -3.190 0.500 -0.712", "H -0.459 0.936 -2.390", "H 0.129 3.364 -0.174", "H 1.883 1.741 -0.023", "H 1.424 2.828 -2.140", "H 0.655 1.166 3.096", "H 0.636 -1.202 2.563", "H -1.313 -0.168 3.570", "H 1.018 -2.733 -2.309", "H 0.794 -3.804 -0.147", "H 2.089 -1.764 -0.366"], "the reactants' complex": ["O 0.559 -1.549 -0.601", "Si -0.092 -0.637 0.592", "N 0.836 0.753 0.908", "Si 1.209 1.459 2.445", "O -0.190 -1.474 1.987", "Si -1.171 -2.054 3.175", "O -1.618 -0.322 0.107", "Si -2.734 0.821 -0.278", "F 2.052 1.644 -1.754", "O -0.040 1.468 -2.896", "O 3.015 -0.922 -1.411", "O -0.581 -1.124 -3.068", "H 1.518 -1.399 -0.838", "H 1.259 1.208 0.094", "H 1.563 2.884 2.234", "H 0.031 1.362 3.342", "H 2.350 0.795 3.131", "H -2.470 -1.339 3.159", "H -0.497 -1.842 4.476", "H -1.399 -3.503 2.962", "H -3.202 0.591 -1.665", "H -3.881 0.701 0.654", "H -2.143 2.176 -0.166", "H 1.147 1.570 -2.274", "H 0.007 1.849 -3.787", "H -0.284 0.501 -3.015", "H 3.702 -0.936 -0.726", "H 2.825 0.028 -1.562", "H -0.239 -1.392 -2.182", "H -1.531 -1.314 -3.043"], "saddle 1": ["O 1.976 -1.505 1.013", "Si 0.647 -0.853 0.283", "N -0.953 -1.316 0.738", "Si -1.837 -2.592 -0.052", "O 0.710 -1.685 -1.172", "Si 1.692 -2.673 -2.030", "O 0.837 0.696 -0.243", "Si 0.771 1.411 -1.724", "F 0.559 0.172 2.268", "O -0.818 2.112 2.175", "O -2.530 1.130 0.463", "O 0.549 4.176 1.298", "H 2.137 -1.148 1.900", "H -1.187 -1.165 1.719", "H -1.089 -3.872 -0.144", "H -3.059 -2.826 0.760", "H -2.245 -2.193 -1.419", "H 1.903 -3.961 -1.322", "H 1.044 -2.940 -3.336", "H 3.013 -2.037 -2.264", "H 1.868 0.933 -2.599", "H -0.532 1.145 -2.381", "H 0.920 2.872 -1.512", "H 0.758 4.102 0.352", "H -0.159 1.241 2.233", "H -0.289 2.893 1.815", "H -2.539 1.513 -0.428", "H -2.039 0.278 0.379", "H -1.519 1.865 1.490", "H 1.413 4.228 1.738"], "intermediate 1": ["O 0.688 0.292 1.717", "Si -0.586 0.486 0.624", "N -1.566 -0.857 0.070", "Si -1.786 -1.256 -1.611", "O -0.864 2.029 0.045", "Si -1.826 3.295 0.449", "O 0.558 0.196 -0.731", "Si 1.186 1.343 -1.743", "F -1.669 0.743 1.961", "O 1.892 -1.957 -0.429", "O -0.030 -3.202 0.758", "O 3.113 -0.850 1.522", "H 0.406 0.379 2.639", "H -2.412 -0.989 0.626", "H -3.055 -2.022 -1.709", "H -0.692 -2.109 -2.134", "H -1.898 -0.063 -2.489", "H -3.262 2.917 0.420", "H -1.493 3.829 1.793", "H -1.592 4.359 -0.558", "H 0.175 1.906 -2.667", "H 1.851 2.443 -1.003", "H 2.216 0.642 -2.554", "H 1.218 -2.569 0.041", "H 0.121 -3.302 1.711", "H 1.342 -1.105 -0.642", "H -0.639 -2.424 0.667", "H 2.522 -1.622 0.309", "H 3.797 -0.214 1.262", "H 2.284 -0.318 1.658"], "saddle 2": ["O 1.681 0.192 0.398", "Si 0.314 0.353 -0.563", "N -0.627 -1.026 -1.050", "Si -0.628 -1.715 -2.649", "O -0.676 0.498 0.999", "Si -1.661 1.798 1.386", "O -0.199 1.891 -0.927", "Si -0.065 2.955 -2.173", "F 1.263 0.236 -1.997", "O 0.141 -3.167 0.799", "O 2.031 -0.135 3.092", "O -0.342 -1.261 2.631", "H 2.493 0.048 -0.110", "H -1.504 -1.145 -0.543", "H 0.644 -2.417 -2.942", "H -0.878 -0.728 -3.729", "H -1.729 -2.712 -2.677", "H -2.729 1.979 0.381", "H -2.274 1.417 2.682", "H -0.886 3.042 1.571", "H -0.873 4.145 -1.814", "H 1.346 3.367 -2.374", "H -0.589 2.371 -3.431", "H -0.552 -0.352 1.787", "H 1.079 -3.409 0.751", "H 0.009 -2.510 0.077", "H 2.810 -0.693 3.242", "H 2.009 0.029 2.118", "H 0.545 -0.983 2.992", "H -0.156 -2.068 2.073"], "intermediate 2": ["O 1.887 0.219 0.137", "Si 0.595 0.192 -0.922", "N -0.235 -1.283 -1.299", "Si -1.921 -1.627 -1.011", "O -0.524 0.321 0.649", "Si -1.345 1.728 1.103", "O -0.080 1.650 -1.322", "Si -0.023 2.738 -2.556", "F 1.596 0.115 -2.289", "O 0.990 -3.132 0.649", "O 2.199 0.236 2.866", "O -0.004 -1.330 2.455", "H 2.749 0.139 -0.298", "H 0.109 -1.706 -2.163", "H -2.312 -2.680 -1.981", "H -2.790 -0.442 -1.218", "H -2.158 -2.137 0.360", "H -2.448 2.009 0.167", "H -1.894 1.400 2.440", "H -0.416 2.869 1.219", "H -0.970 3.826 -2.216", "H 1.342 3.299 -2.701", "H -0.434 2.105 -3.833", "H -0.340 -0.391 1.415", "H 0.567 -4.000 0.568", "H 0.621 -2.597 -0.091", "H 2.122 0.343 1.888", "H 1.970 1.103 3.235", "H 0.793 -0.871 2.817", "H 0.353 -2.094 1.935"], "intermediate 3": ["O 1.079 0.917 1.061", "Si 0.738 -0.014 -0.286", "N 0.004 -1.578 -0.136", "Si 0.829 -3.092 -0.387", "O 0.906 0.698 -1.773", "Si 2.009 0.736 -2.995", "O -0.982 0.786 -0.273", "Si -1.624 1.695 -1.543", "F 2.307 -0.695 -0.307", "O -0.453 2.561 2.655", "O -2.234 0.660 1.877", "O -0.961 -1.625 2.661", "H 1.960 0.759 1.431", "H -0.995 -1.609 -0.339", "H 1.542 -3.176 -1.687", "H -0.215 -4.149 -0.363", "H 1.800 -3.366 0.699", "H 2.286 -0.631 -3.498", "H 3.276 1.361 -2.544", "H 1.419 1.551 -4.082", "H -1.739 0.874 -2.763", "H -2.975 2.065 -1.061", "H -0.833 2.919 -1.778", "H -1.898 -0.183 2.275", "H -1.740 1.376 2.349", "H 0.171 2.028 2.107", "H -1.549 0.714 0.627", "H -0.085 2.543 3.551", "H -1.491 -2.432 2.753", "H -0.550 -1.694 1.769"], "saddle 3": ["O 1.258 -0.492 -1.277", "Si 0.737 0.736 -0.343", "N -0.878 1.325 -0.466", "Si -1.312 2.925 -1.011", "O 1.537 0.961 1.071", "Si 2.596 2.010 1.771", "O -0.236 -0.850 0.927", "Si 0.381 -1.292 2.413", "F 1.437 1.955 -1.231", "O 0.870 -3.162 -0.863", "O -2.201 -0.511 -2.335", "O -1.777 -2.453 -0.501", "H 1.099 -1.440 -1.049", "H -1.527 0.927 0.214", "H -2.770 3.073 -0.780", "H -1.031 3.080 -2.458", "H -0.604 4.006 -0.279", "H 2.822 1.546 3.159", "H 3.882 2.019 1.033", "H 2.028 3.380 1.787", "H 0.195 -0.194 3.385", "H -0.392 -2.479 2.856", "H 1.811 -1.655 2.313", "H -1.676 -0.641 -3.141", "H -0.109 -3.155 -0.799", "H 1.070 -3.651 -1.676", "H -2.039 -1.829 -1.229", "H -1.704 0.161 -1.814", "H -2.594 -2.830 -0.143", "H -0.873 -1.470 0.466"], "the products' complex": ["O 1.396 0.103 -1.074", "Si 0.661 1.428 -0.464", "N -1.004 1.257 -0.244", "Si -1.967 1.498 1.180", "O 1.301 1.932 0.931", "Si 2.463 1.985 2.098", "O 0.645 -1.975 0.412", "Si 1.001 -2.046 2.031", "F 0.996 2.546 -1.579", "O 0.468 -0.654 -3.608", "O -2.030 -0.466 -2.506", "O -1.865 -2.115 -0.349", "H 1.204 -0.739 -0.575", "H -1.498 0.797 -1.020", "H -3.391 1.437 0.772", "H -1.675 2.819 1.788", "H -1.728 0.462 2.218", "H 3.287 3.200 1.901", "H 1.793 2.036 3.417", "H 3.316 0.777 2.006", "H 0.773 -0.730 2.680", "H 0.157 -3.067 2.699", "H 2.433 -2.401 2.144", "H -2.747 -0.568 -3.149", "H 0.922 -0.373 -2.782", "H 0.692 0.026 -4.261", "H -1.972 -1.567 -1.168", "H -1.186 -0.536 -3.021", "H -2.128 -3.013 -0.602", "H -0.319 -2.052 0.128"], "saddle 4": ["O -0.291 -1.155 1.790", "Si 0.388 -0.761 0.362", "N -0.720 0.044 -0.827", "Si -0.824 -0.672 -2.499", "O 0.482 -2.228 -0.373", "Si 1.589 -3.389 -0.750", "O 1.903 -0.198 0.280", "Si 2.871 0.986 0.919", "F 0.099 1.339 1.385", "O -3.265 0.190 0.246", "O -2.332 1.783 2.241", "O -0.186 2.885 -0.686", "H -0.425 -0.386 2.367", "H -0.489 1.060 -0.907", "H -1.544 0.340 -3.299", "H 0.551 -0.865 -2.993", "H -1.588 -1.927 -2.405", "H 2.536 -2.878 -1.770", "H 2.342 -3.791 0.463", "H 0.850 -4.550 -1.293", "H 2.573 2.306 0.324", "H 4.252 0.599 0.544", "H 2.771 1.028 2.394", "H -1.702 0.055 -0.415", "H -3.041 0.775 1.016", "H -3.558 -0.647 0.638", "H -2.544 2.723 2.137", "H -1.385 1.689 1.949", "H 0.011 2.495 0.203", "H 0.676 3.152 -1.039"], "intermediate 4": ["O -0.129 2.074 0.116", "Si -0.711 0.614 0.590", "N 1.106 -0.226 0.528", "Si 1.119 -2.027 0.584", "O -1.149 -0.531 -0.560", "Si -2.621 -1.224 -0.898", "O -0.731 0.178 2.190", "Si -1.838 0.214 3.408", "F -2.307 1.219 0.660", "O 2.647 0.475 -2.012", "O 0.243 -0.269 -3.036", "O 2.495 2.665 -0.387", "H 0.833 2.239 -0.034", "H 1.620 0.062 -0.322", "H 2.378 -2.443 1.243", "H -0.040 -2.511 1.356", "H 1.088 -2.511 -0.809", "H -3.297 -1.634 0.354", "H -2.334 -2.419 -1.724", "H -3.485 -0.296 -1.664", "H -1.187 -0.382 4.600", "H -2.245 1.604 3.725", "H -3.040 -0.584 3.064", "H 1.648 0.160 1.309", "H 1.827 0.190 -2.489", "H 3.312 -0.210 -2.176", "H -0.242 -0.350 -2.188", "H -0.196 0.458 -3.504", "H 2.543 3.500 -0.877", "H 2.688 1.962 -1.049"], "saddle 5": ["O 1.748 -0.854 0.056", "Si 0.136 -0.703 0.482", "N -0.575 0.927 0.767", "Si -2.097 1.354 -0.034", "O -0.827 -2.053 0.662", "Si -1.297 -3.005 1.916", "O -0.308 -0.562 -1.218", "Si -0.983 -1.686 -2.206", "F 0.571 -0.758 2.171", "O 1.158 1.411 -2.447", "O 1.139 2.585 -0.103", "O 3.407 2.061 1.135", "H 3.449 2.438 2.028", "H -0.616 1.135 1.769", "H -3.003 0.192 -0.162", "H -1.831 1.943 -1.363", "H -2.745 2.376 0.825", "H -0.146 -3.707 2.534", "H -2.004 -2.217 2.957", "H -2.232 -4.016 1.365", "H -0.917 -1.137 -3.586", "H -0.241 -2.973 -2.183", "H -2.407 -1.949 -1.884", "H 2.334 -0.943 0.821", "H 1.249 2.275 -1.058", "H 0.601 1.847 -3.110", "H 2.012 2.413 0.369", "H 0.366 1.842 0.326", "H 3.453 1.100 1.268", "H 0.608 0.665 -2.096"], "intermediate 5": ["O -1.020 0.585 1.220", "Si -0.135 0.225 -0.419", "N -1.075 -1.225 -0.558", "Si -1.233 -2.172 -2.012", "O -0.675 1.705 -0.925", "Si -0.468 2.620 -2.278", "O 1.307 0.210 0.401", "Si 2.855 -0.193 0.014", "F 0.632 -0.112 -1.929", "O 0.262 -3.040 1.339", "O -0.339 -1.075 3.146", "O -0.732 3.078 2.069", "H -0.926 1.531 1.538", "H -1.869 -1.300 0.078", "H 0.024 -2.886 -2.339", "H -1.649 -1.381 -3.198", "H -2.288 -3.182 -1.740", "H -1.053 1.957 -3.469", "H -1.173 3.903 -2.044", "H 0.968 2.895 -2.524", "H 3.652 -0.096 1.261", "H 2.932 -1.582 -0.501", "H 3.422 0.737 -0.993", "H -0.758 -0.015 1.989", "H 1.198 -3.170 1.125", "H -0.091 -2.479 0.612", "H -0.027 -1.845 2.607", "H 0.446 -0.760 3.621", "H -0.704 3.683 1.310", "H -1.485 3.384 2.599"], "saddle 6": ["O 1.136 -0.693 -0.913", "Si -0.058 0.575 -0.735", "N -1.707 0.326 -1.160", "Si -2.438 0.522 -2.712", "O -0.273 0.055 0.908", "Si 0.146 0.777 2.322", "O 0.553 2.056 -0.266", "Si 1.129 3.384 -1.044", "F 0.292 0.931 -2.408", "O 2.358 -1.932 0.759", "O -1.583 -2.301 1.269", "O 0.720 -3.457 2.105", "H 1.586 -0.755 -1.770", "H -2.332 0.064 -0.400", "H -1.909 -0.415 -3.738", "H -2.313 1.898 -3.258", "H -3.888 0.232 -2.545", "H -0.229 -0.162 3.409", "H 1.606 1.032 2.409", "H -0.580 2.054 2.539", "H 1.440 4.395 -0.004", "H 2.370 3.078 -1.797", "H 0.122 3.950 -1.975", "H 0.769 -3.336 3.066", "H 2.829 -1.335 1.363", "H 1.698 -1.269 -0.082", "H -1.860 -2.635 0.402", "H -1.159 -1.426 1.084", "H -0.172 -3.106 1.841", "H 1.746 -2.506 1.328"]}, "notes_on_the_results": {"doubts": ["For saddle 5: a further imaginary mode of 139i cm⁻¹ remained, though it was pushed along that mode and relaxed again.", "For intermediate 5: a further imaginary mode of 107i cm⁻¹ remained, though it was pushed along that mode and relaxed again."]}, "run_times": ["search by a learned potential (OrbMol-v2) plus a model of solvation (30 atoms): 1,003 s on 32 vCPUs (AMD EPYC).", "convergence of saddles, with the descents to their ends, by B3LYP-D4 in C-PCM water, in PySCF, 9 runs (30 atoms): 370 to 1,093 s each on 16 vCPUs (AMD EPYC, Intel Xeon).", "relaxation of the lowest candidates by B3LYP-D4 in C-PCM water, in PySCF, 9 runs (30 atoms): 247 to 744 s each on 16 vCPUs (AMD EPYC, Intel Xeon).", "vibrations by B3LYP-D4 in C-PCM water, in PySCF, 14 runs (30 atoms): 566 to 1,195 s each on 32 vCPUs (AMD EPYC, Intel Xeon).", "def2-TZVPD single points in PySCF, in four functionals in SMD water, and in ωB97M-V also in C-PCM and a vacuum, 16 runs (30 atoms): 494 to 1,013 s each on 8 vCPUs (AMD EPYC, Intel Xeon).", "search by a learned potential (OrbMol-v2) plus a model of solvation, 4 runs (11 to 19 atoms): 118 to 238 s each on 16 vCPUs (AMD EPYC, Intel Xeon).", "relaxation of the lowest candidates by B3LYP-D4 in C-PCM water, in PySCF (19 atoms): 233 s on 8 vCPUs (Intel Xeon).", "vibrations by B3LYP-D4 in C-PCM water, in PySCF, 2 runs (15 to 19 atoms): 201 to 247 s each on 16 vCPUs (AMD EPYC).", "relaxation of the lowest candidates by B3LYP-D4 in C-PCM water, in PySCF, 8 runs (2 to 15 atoms): 12 to 194 s each on 4 vCPUs (AMD EPYC, Intel Xeon).", "vibrations by B3LYP-D4 in C-PCM water, in PySCF, 4 runs (2 to 11 atoms): 7 to 113 s each on 4 vCPUs (AMD EPYC, Intel Xeon).", "def2-TZVPD single points in PySCF, in four functionals in SMD water, and in ωB97M-V also in C-PCM and a vacuum, 6 runs (2 to 19 atoms): 11 to 361 s each on 4 vCPUs (AMD EPYC, Intel Xeon).", "search by a learned potential (OrbMol-v2) plus a model of solvation, 2 runs (2 to 6 atoms): 11 to 18 s each on 4 vCPUs (AMD EPYC)."]}